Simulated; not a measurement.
{"formula": "HoVO4", "space_group": "I4_1/amd", "property": "electric field gradients and quadrupole couplings", "method": {"name": "r²SCAN", "program": "our DFT code", "known_error": "In our tests on 74 crystals, 83 quadrupole couplings of various elements lay typically 10% from the measured ones, and within 25% four times in five, though small ones can be far off."}, "notes": ["The gradients are for atoms at rest. Vzz is the tensor's principal value of largest size. A coupling is the size of eQVzz/h, for the isotope's tabulated quadrupole moment Q (Stone, IAEA, INDC(NDS)-0833, 2021).", "Any hyperfine field from the 4f moments of Ho is left out.", "The remaining notes are on the crystal's structure and ground state.", "Ho is calculated as trivalent, with its 4f electrons held in the core, so their moment and levels are left out. Its PAW file is pslibrary's, regenerated with an added f projector that was set by agreement with VASP.", "The gap in r²SCAN is usually too narrow, but the 4f levels that are left out, above all Pr's and Tb's, can really lie inside a wide gap, and make the real one narrower still."], "caution": "The crystal's structure or ground state is in some doubt; see the notes after the results.", "structure": {"origin_choice": 2, "cell": {"a": 7.09, "c": 6.25}, "sites": [["Ho", "4a", 0, 0.75, 0.125], ["V", "4b", 0, 0.25, 0.375], ["O", "16h", 0, 0.0653, 0.2001]], "relaxed_in": "r²SCAN", "starting_structure": "a measured one from the Crystallography Open Database"}, "values": {"sites": {"Ho": {"Vzz_1e21_V_per_m2": null}, "V": {"Vzz_1e21_V_per_m2": -4.12, "asymmetry": 0.0, "Vzz_axis": "along c", "isotope": "51V", "quadrupole_coupling_size_MHz": 5.17, "highest_NQR_line_MHz": 1.11}, "O": {"Vzz_1e21_V_per_m2": 1.93, "asymmetry": 0.74, "isotope": "17O", "quadrupole_coupling_size_MHz": 1.2, "highest_NQR_line_MHz": 0.33}}}, "ground_state": {"method": "r²SCAN", "program": "our DFT code", "energy_above_hull_meV_per_atom": 0, "magnetic_order_without_4f_moments": "none"}, "notes_on_the_results": {"notes": ["In 10²¹ V/m², Vzz comes out as +9.5 (asymmetry 0.00) at Ho. That isn't given as a value, since the 4f electrons are frozen as a round shell, which leaves out their own gradient.", "By Löwdin's projections, V's d orbitals hold 3.27 electrons, and dxy + dx²−y² − (dxz + dyz)/2 − dz² is −0.01, with z along the axis of Vzz. These counts move charge from anions to cations, so they compare only between sites with like neighbours, and to about 0.03 electron. A positive imbalance makes Vzz more positive, but uneven p orbitals, which aren't counted, often outweigh it.", "The remaining notes are on the crystal's structure and ground state.", "Only estimates put some other structures of this formula higher, so one may still be lower. They rest partly on a stored DFT result in our DFT code's r²SCAN+rVV10, shifted by a fit to the scale of our DFT code's r²SCAN, and partly on structures that a learned potential relaxed, and DFT didn't."]}, "run_times": {"this_property": ["Our DFT code, r²SCAN single point with electric field gradients (12 atoms, 256 k-points): 8 s on 4 vCPUs (AMD EPYC).", "Our DFT code, r²SCAN single point (12 atoms, 256 k-points): 7 s on 4 vCPUs (AMD EPYC).", "Together these used 60 vCPU-seconds."]}}